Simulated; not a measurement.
{"formula": "BaPtO3", "space_group": "P6_3mc", "property": "phonon spectrum", "method": {"name": "harmonic phonons by finite displacements in r²SCAN", "program": "The DFT code for the forces and phonopy 4.13 for the interpolation, with our own scripts for the force constants and sums", "known_error": "In our tests of r²SCAN on insulators without moments, the highest optical frequency at Γ, without any longitudinal shift, was typically 1.3% from the measured one (91 crystals) and the entropy at 298 K 1.2% (62), with nine in ten within about 6 and 4%, but one soft polar mode was 30% too low."}, "notes": ["The force constants are from frozen waves at 4 distinct wavevectors, on a superlattice that is at least 11 Å across.", "The LO–TO splitting is from Born charges and ε∞ found by perturbation theory with r²SCAN.", "The optical frequencies at Γ are without the shift of the longitudinal modes.", "The sums over the modes are given whether or not the crystal survives to each temperature, and leave out anharmonicity and thermal expansion.", "An instability between the calculated wavevectors could be missed, as could a weak one to a uniform strain.", "The Debye temperature is that of a Debye spectrum with the same mean frequency, and can lie far from the usual one, which rests on the sound waves.", "Wavevectors q are in the reciprocal axes of the conventional cell.", "The values leave out spin–orbit coupling.", "The remaining notes are on the crystal's structure and ground state.", "In our tests on compounds of Rh, Ir, Pd, Pt or Au with oxygen or a halogen, the gap in r²SCAN was typically 30 to 50% narrower than HSE06's, which may itself be too wide.", "With spin–orbit coupling a gap in r²SCAN is usually too narrow, so it needn't be nearer the real one than the gap without."], "caution": "Some of these results are doubtful; see the notes after them.", "structure": {"cell": {"a": 5.703, "c": 5.557}, "sites": [["Ba", "2b", "1/3", "2/3", 0], ["Pt", "2a", 0, 0, 0.1271], ["O", "6c", 0.1502, 0.8498, 0.3757]], "relaxed_in": "r²SCAN", "starting_structure": "a calculated one from the Alexandria database"}, "values": {"has_imaginary_modes": false, "highest_frequency_cm-1": 629, "optical_frequencies_at_gamma_cm-1": [74, 79, 93, 101, 101, 104, 104, 155, 155, 281, 281, 288, 330, 388, 388, 436, 436, 480, 500, 500, 518, 551, 551, 555, 555, 600, 624], "highest_longitudinal_frequency_at_gamma_cm-1": 629, "frequencies_at_zone_boundary_cm-1": {"M": [25, 52, 66, 77, 84, 89, 104, 115, 122, 138, 157, 161, 277, 301, 308, 329, 383, 400, 436, 448, 473, 499, 503, 510, 550, 554, 569, 569, 613, 619], "A": [62, 62, 62, 62, 83, 83, 107, 107, 107, 107, 210, 210, 211, 211, 343, 343, 343, 343, 471, 471, 471, 471, 560, 560, 560, 560, 569, 569, 613, 613], "L": [69, 69, 69, 69, 99, 99, 107, 107, 114, 114, 205, 205, 230, 230, 338, 338, 364, 364, 470, 470, 484, 484, 523, 523, 560, 560, 579, 579, 598, 598]}, "dispersion_cm-1": {"(ζ, 0, 0)": {"ζ = 0": [0, 0, 0, 74, 79, 93, 101, 101, 104, 155, 155, 157, 281, 281, 288, 330, 388, 402, 436, 436, 480, 500, 501, 518, 551, 551, 555, 600, 611, 624], "ζ = 1/4*": [18, 36, 57, 80, 84, 90, 95, 101, 116, 150, 156, 158, 277, 295, 296, 330, 386, 401, 436, 441, 476, 500, 503, 514, 550, 555, 555, 589, 611, 623], "ζ = 1/2": [25, 52, 66, 77, 84, 89, 104, 115, 122, 138, 157, 161, 277, 301, 308, 329, 383, 400, 436, 448, 473, 499, 503, 510, 550, 554, 569, 569, 613, 619]}, "(ζ, ζ, 0)": {"ζ = 0": [0, 0, 0, 74, 79, 93, 101, 101, 104, 155, 155, 157, 281, 281, 288, 330, 388, 402, 436, 436, 480, 500, 501, 518, 551, 551, 555, 600, 611, 624], "ζ = 1/3*": [24, 69, 69, 70, 85, 85, 112, 112, 126, 134, 159, 159, 293, 293, 303, 329, 393, 393, 443, 443, 472, 502, 502, 508, 548, 548, 568, 595, 595, 618], "ζ = 1/2": [25, 52, 66, 77, 84, 89, 104, 115, 122, 138, 157, 161, 277, 301, 308, 329, 383, 400, 436, 448, 473, 499, 503, 510, 550, 554, 569, 569, 613, 619]}, "(0, 0, ζ)": {"ζ = 0": [0, 0, 0, 79, 93, 93, 101, 101, 104, 104, 155, 155, 281, 281, 288, 330, 388, 388, 436, 436, 500, 500, 518, 551, 551, 555, 555, 598, 600, 629], "ζ = 1/4*": [10, 10, 65, 91, 96, 96, 103, 103, 124, 132, 133, 133, 268, 292, 303, 303, 375, 375, 448, 448, 492, 492, 538, 553, 553, 560, 560, 590, 604, 624], "ζ = 1/2": [62, 62, 62, 62, 83, 83, 107, 107, 107, 107, 210, 210, 211, 211, 343, 343, 343, 343, 471, 471, 471, 471, 560, 560, 560, 560, 569, 569, 613, 613]}}, "density_of_states": {"bin_width_cm-1": 40, "percent_of_modes": [2, 11, 16, 9, 2, 2, 2, 7, 4, 6, 1, 7, 9, 9, 8, 5]}, "mean_frequency_cm-1": 319, "mean_frequency_by_element_cm-1": {"Ba": 91, "Pt": 192, "O": 437}, "debye_temperature_of_the_mean_frequency_K": 611, "widest_gap_cm-1": 33, "branch_groups": [{"branches": 18, "range_cm-1": [0, 402], "kinetic_energy_percent": {"O": 38, "Ba": 33, "Pt": 29}}, {"branches": 12, "range_cm-1": [435, 629], "kinetic_energy_percent": {"O": 93}}], "zero_point_energy_meV_per_atom": 59.3, "vibrational_free_energy_meV_per_atom": {"50 K": 59, "100 K": 56, "200 K": 42, "298 K": 21, "600 K": -81, "1000 K": -272}, "vibrational_entropy_J_per_K_mol_atoms": {"50 K": 3.1, "100 K": 8.3, "200 K": 17.1, "298 K": 24.3, "600 K": 39.6, "1000 K": 51.8}, "isochoric_heat_capacity_J_per_K_mol_atoms": {"50 K": 5.4, "100 K": 9.7, "200 K": 16.1, "298 K": 19.7, "600 K": 23.4, "1000 K": 24.4}, "isochoric_specific_heat_at_298_K_J_per_g_K": 0.26, "mean_on_site_force_constant_N_per_m": {"Ba": 75, "Pt": 678, "O": 200}, "rms_displacement_along_one_axis_at_298_K_Å": null, "rms_displacement_along_one_axis_at_0_K_Å": null, "rms_displacement_by_axis_at_298_K_Å": null}, "ground_state": {"method": "r²SCAN", "program": "dft", "energy_above_hull_meV_per_atom": 23, "magnetic_order": "none"}, "notes_on_the_results": {"notes": ["No mode is imaginary at the wavevectors that were calculated. Between them the interpolation dips to 8i cm⁻¹ in a few modes, which is probably its own error. Calculated directly at q = (0, 0, 1/6), where it gave 8i, the lowest mode is 13 cm⁻¹.", "The zone's boundary is listed only where a wave doubles the cell. The softest mode there has 78% of its kinetic energy on Pt and 19% on O, and moves the atoms mostly along c.", "The displacements are unsettled and may be far off, and the sums at 50 to 200 K are less sure than the rest, since they rest on the longest waves, which the interpolation makes too soft.", "The dispersion's lines are in the reciprocal axes of the conventional cell, and run from Γ up to the wave that doubles the primitive cell. A point with * is interpolated, which is least sure for the lowest branches, and can make a real mode imaginary. At ζ = 0 the longitudinal modes have their shift for that direction. Here the interpolation may well make the lowest modes too soft.", "The remaining notes are on the crystal's structure and ground state.", "The crystal lies 23 meV per atom above another structure of this formula, one built by analogy with a form of BaMnO₃, in space group P6_3cm."]}, "run_times": {"this_property": ["r²SCAN single point, 2 runs (10 atoms, 6×6×6 k-mesh): 17 s each on 4 vCPUs (AMD EPYC).", "r²SCAN single point, 34 runs: from 10 s (10 atoms, 6×6×6 k-mesh) to 62 s (60 atoms, 36 k-points) on 16 vCPUs (AMD EPYC), summing to 13 min.", "r²SCAN DFPT permittivity and Born charges with their ground state (10 atoms, 5×5×5 k-mesh, further k-points of its own for the field's response): 10 s on 16 vCPUs (AMD EPYC).", "phonopy, phonon spectrum and thermal properties from given force constants (10 atoms): 2 s on 4 vCPUs (Intel Xeon).", "phonopy, phonon density of states from given force constants (10 atoms): 2 s on 4 vCPUs (Intel Xeon).", "phonopy, phonon dispersion from given force constants (10 atoms): 1 s on 4 vCPUs (Intel Xeon).", "Together these used 3.5 vCPU-hours."]}}